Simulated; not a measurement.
{"formula": "Ni4Ga3Al", "space_group": "R3", "property": "relaxed structure and formation energy", "method": {"name": "r²SCAN", "program": "dft", "known_error": "On alloys and other crystals with few anions or none in our tests, it missed measured formation enthalpies by 0.05 eV per atom and volumes by 1.5% on average. Its competing phases and elements may have used any of our builds. Put on one zero, their energies agreed within 0.13 meV per atom in nine of ten, but about one magnetic run in fifty ended in another state."}, "notes": ["A learned potential took the relaxation's first steps, and DFT finished it. No distortion of lower symmetry was looked for, except any that an order of spins or orbitals brings, so the crystal may be unstable against one.", "The hull is built from a list of measured and predicted phases of these elements, in the same method. Most of those were relaxed by a learned potential and then loosely by DFT, which in a few left the potential's cell as it was.", "In our tests the cohesive energies of 22 transition metals missed by 0.4 eV per atom on average, and a compound carries its elements' errors in proportion.", "The states at the Fermi level are averaged over about 0.1 eV.", "A label such as Ni1 counts that element's sites, in the structure's order.", "The formation energy is relative to ferromagnetic fcc Ni, α-Ga and fcc Al.", "Our list of phases has no other structure of this formula, so none was compared."], "values": {"formation_energy_eV_per_atom": -0.457, "energy_above_hull_meV_per_atom": 13, "cohesive_energy_eV_per_atom": 4.3, "band_gap_eV": 0.0, "states_at_fermi_level_per_eV_per_atom": 0.32, "unenhanced_sommerfeld_coefficient_mJ_per_K2_per_mol_of_atoms": 0.76, "density_g_per_cm3": 8.04, "volume_Å3_per_atom": 12.15, "magnetic_order": "none", "dimensions_of_bonding": 3, "is_polar": true, "nearest_neighbours_Å": {"Ni–Al": 2.39, "Ni–Ga": 2.39}, "neighbours": {"Ni1": "1 Al at 2.39 Å, 6 Ga (3 at 2.41 and 3 at 2.55 Å) and 6 Ni (3 at 2.82 and 3 at 2.83 Å)", "Ni2": "5 Ga at 2.39 to 2.54 Å, 2 Al at 2.43 and 2.53 Å and 6 Ni (3 at 2.82 and 3 at 2.83 Å)", "Ga": "7 Ni at 2.39 to 2.55 Å, 2 Al at 2.83 Å and 4 Ga (2 at 2.84 and 2 at 2.87 Å)", "Al": "7 Ni (1 at 2.39, 3 at 2.43 and 3 at 2.53 Å) and 6 Ga at 2.83 Å"}, "lowest_mixture_of_other_formulas": [{"formula": "NiGa", "space_group": "P6/mmm", "share_of_atoms": 0.75, "formation_energy_eV_per_atom": -0.402, "structure_is_by_analogy": true}, {"formula": "NiAl", "space_group": "Pm-3m", "share_of_atoms": 0.25, "formation_energy_eV_per_atom": -0.676, "structure_is_from": "the Materials Project"}], "energy_above_that_mixture_meV_per_atom": 13}, "structure": {"cell": {"a": 6.491, "c": 7.992}, "sites": [["Ni", "3a", 0, 0, 0], ["Ni", "9b", 0.0245, 0.7624, 0.4748], ["Ga", "9b", 0.1018, 0.3932, 0.9089], ["Al", "3a", 0, 0, 0.7006]], "relaxed_in": "r²SCAN", "before_relaxation": {"source": "a calculated one from the Open Quantum Materials Database", "space_group": "R3", "cell": {"a": 6.57, "c": 8.085}, "sites": [["Ni", "3a", 0, 0, 0], ["Ni", "9b", 0.0249, 0.7625, 0.4762], ["Ga", "9b", 0.1025, 0.3938, 0.9098], ["Al", "3a", 0, 0, 0.7011]]}}, "notes_on_the_results": {"notes": ["The NiGa in the mixture lies 41 meV per atom below a measured form, which is in space group Pm-3m (COD 1523760).", "The relaxed crystal is itself among the listed phases, one from OQMD.", "No lower state came from starting with parallel spins."]}, "run_times": {"relaxation_and_ground_state": ["The learned potential PET-OMat, first guess at the structure, which DFT may not use (8 atoms): 15 s on 4 vCPUs (AMD EPYC).", "r²SCAN single point, 5 runs (8 atoms): from 9 s (432 k-points, light settings) to 32 s (1,024 k-points) on 4 vCPUs (AMD EPYC), summing to 96 s.", "r²SCAN relaxation (8 atoms, 432 k-points, 5 steps): 10 s on 16 vCPUs (AMD EPYC).", "r²SCAN single point with band energies (8 atoms, 432 k-points, bands at 342 k-points): 14 s on 16 vCPUs (AMD EPYC).", "Together these used 14 vCPU-minutes."]}}